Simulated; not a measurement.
{"formula": "Rh4Zn3Si", "space_group": "R-3m", "property": "relaxed structure and formation energy", "method": {"name": "r²SCAN", "program": "dft", "known_error": "On alloys and other crystals with few anions or none in our tests, it missed measured formation enthalpies by 0.05 eV per atom and volumes by 1.5% on average. Its competing phases and elements may have used one too. Put on one zero, their energies agreed within 0.13 meV per atom in nine of ten, but about one magnetic run in fifty ended in another state."}, "notes": ["A learned potential took the relaxation's first steps, and DFT finished it. No distortion of lower symmetry was looked for, except any that an order of spins or orbitals brings, so the crystal may be unstable against one.", "The hull is built from a list of measured and predicted phases of these elements, in the same method. Most of those were relaxed by a learned potential and then loosely by DFT, which in a few left the potential's cell as it was.", "In our tests the cohesive energies of 22 transition metals missed by 0.4 eV per atom on average, and a compound carries its elements' errors in proportion.", "The states at the Fermi level are averaged over about 0.1 eV.", "A label such as Rh1 counts that element's sites, in the structure's order.", "The formation energy is relative to fcc Rh, hcp Zn and diamond Si."], "caution": "Some of these results are doubtful; see the notes after them.", "values": {"formation_energy_eV_per_atom": -0.657, "energy_above_hull_meV_per_atom": 0, "cohesive_energy_eV_per_atom": 4.51, "band_gap_eV": 0.0, "states_at_fermi_level_per_eV_per_atom": 0.28, "unenhanced_sommerfeld_coefficient_mJ_per_K2_per_mol_of_atoms": 0.65, "density_g_per_cm3": 10.14, "volume_Å3_per_atom": 13.01, "magnetic_order": "none", "dimensions_of_bonding": 3, "is_polar": false, "nearest_neighbours_Å": {"Rh–Si": 2.45, "Rh–Zn": 2.51}, "neighbours": {"Rh1": "3 Si at 2.54 Å, 5 Zn (1 at 2.56, 3 at 2.63 and 1 at 2.65 Å) and 6 Rh (3 at 2.87 and 3 at 2.95 Å)", "Rh2": "1 Si at 2.45 Å, 7 Zn (3 at 2.51, 1 at 2.58 and 3 at 2.61 Å) and 6 Rh (3 at 2.95 and 3 at 3.10 Å)", "Zn1": "8 Rh (6 at 2.61 and 2 at 2.65 Å) and 6 Zn at 2.91 Å", "Zn2": "8 Rh at 2.51 to 2.63 Å and 3 Zn at 2.91 Å", "Si": "8 Rh (2 at 2.45 and 6 at 2.54 Å) [cube]"}, "shortest_distances_of_other_pairs_Å": {"Zn–Si": 3.02}, "lowest_mixture_of_other_formulas": [{"formula": "Rh3Zn2Si", "space_group": "Cmmm", "share_of_atoms": 0.5, "formation_energy_eV_per_atom": -0.696, "structure_is_from": "Alexandria"}, {"formula": "Rh6Zn5Si", "space_group": "Immm", "share_of_atoms": 0.5, "formation_energy_eV_per_atom": -0.595, "structure_is_by_analogy": true}], "energy_above_that_mixture_meV_per_atom": -12}, "structure": {"cell": {"a": 4.196, "c": 20.484}, "sites": [["Rh", "6c", 0, 0, 0.1293], ["Rh", "6c", 0, 0, 0.3806], ["Zn", "3a", 0, 0, 0], ["Zn", "6c", 0, 0, 0.2544], ["Si", "3b", 0, 0, 0.5]], "relaxed_in": "r²SCAN", "before_relaxation": {"source": "a guess, made by putting other elements into another crystal's structure, and relaxing or resizing it with learned potentials", "space_group": "R-3m", "cell": {"a": 4.199, "c": 20.483}, "sites": [["Rh", "6c", 0, 0, 0.1295], ["Rh", "6c", 0, 0, 0.3809], ["Zn", "3a", 0, 0, 0], ["Zn", "6c", 0, 0, 0.2544], ["Si", "3b", 0, 0, 0.5]]}}, "notes_on_the_results": {"notes": ["Learned potentials relaxed some other structures of this formula and put them higher, and DFT didn't calculate them, so one may still be lower. The nearest is in space group I4/mmm, and is estimated to lie about 10 meV per atom higher.", "The relaxed crystal is itself among the listed phases, one built by analogy with a form of Rh₄Zn₃In.", "No lower state came from starting with parallel spins."]}, "run_times": {"relaxation_and_ground_state": ["The learned potential PET-MAD, first guess at the structure, which DFT may not use (8 atoms): 11 s on 4 vCPUs (Intel Xeon).", "r²SCAN single point, 5 runs (8 atoms): from 8 s (338 k-points, light settings) to 14 s (338 k-points, spin-polarised, light settings) on 4 vCPUs (AMD EPYC), summing to 54 s.", "r²SCAN relaxation (8 atoms, 392 k-points, 5 steps): 12 s on 4 vCPUs (AMD EPYC).", "r²SCAN single point with band energies (8 atoms, 500 k-points, bands at 213 k-points): 20 s on 4 vCPUs (AMD EPYC).", "Together these used 6.5 vCPU-minutes."]}}